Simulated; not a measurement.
{"series": "Ions by the loss of Br from SiFBrIₙ, in the gas", "what_changes": "the number of I ligands, n", "about": "These values are gathered from the members' own records, and the series may have further members that aren't given here. A pair of members is compared in the methods that have both. The methods disagree on it if two put it in opposite orders, each by more than any stated margin, and it's otherwise too close to tell if one is within that margin. Signs are counted likewise. A percentage is null where the mean size is within the margin. Agreement between methods doesn't show that they're right.", "quantities": [{"quantity": "the threshold at 0 K of dissociative attachment, with the electron on what is lost, in eV", "methods_and_checks": ["A threshold is the least energy that an electron has to bring for the parts at rest, with no barrier or resonance calculated, and a negative one means that the step gives out energy. Single points in PySCF, in a triple-zeta basis with diffuse functions (quadruple zeta for CCSD(T)), on ωB97X-D3(BJ) structures, with a shared spin–orbit shift and, unless the value is vertical, zero-point energy. A member may never have been made. Each ion has the lowest form that any start reached. Other isomers weren't searched for, and may lie lower. Thresholds of attachment aren't checked against measurements."], "members": [{"member": "e⁻ + SiFBr → SiF + Br⁻", "ωB97M-V": 0.7, "PBE0-D3(BJ)": 0.65, "r²SCAN-D4": 0.65, "B2GP-PLYP-D3(BJ)": 0.63, "CCSD(T)": 0.61}, {"member": "e⁻ + SiFBrI → SiFI + Br⁻", "ωB97M-V": -1.27, "PBE0-D3(BJ)": -0.92, "r²SCAN-D4": -0.85, "B2GP-PLYP-D3(BJ)": -1.06, "CCSD(T)": -1.18}, {"member": "e⁻ + SiFBrI2 → SiFI2 + Br⁻", "ωB97M-V": 0.55, "PBE0-D3(BJ)": 0.46, "r²SCAN-D4": 0.38, "B2GP-PLYP-D3(BJ)": 0.51, "CCSD(T)": 0.52}], "agreement": {"margin": 0.05, "all methods": {"on_each_member's_sign": {"agree": 3, "disagree": 0}, "on_each_pair's_order": {"agree": 3, "disagree": 0}}, "PBE0-D3(BJ) against ωB97M-V": {"on_each_member's_sign": {"agree": 3, "disagree": 0}, "on_each_pair's_order": {"agree": 3, "disagree": 0}, "mean_difference": 0.07, "mean_absolute_difference_as_percent_of_the_mean_size": 19.4, "mean_absolute_difference_in_changes_between_members_as_percent_of_their_mean_size": 22.3}, "r²SCAN-D4 against ωB97M-V": {"on_each_member's_sign": {"agree": 3, "disagree": 0}, "on_each_pair's_order": {"agree": 3, "disagree": 0}, "mean_difference": 0.0667, "mean_absolute_difference_as_percent_of_the_mean_size": 25.4, "mean_absolute_difference_in_changes_between_members_as_percent_of_their_mean_size": 29.9}, "B2GP-PLYP-D3(BJ) against ωB97M-V": {"on_each_member's_sign": {"agree": 3, "disagree": 0}, "on_each_pair's_order": {"agree": 3, "disagree": 0}, "mean_difference": 0.0333, "mean_absolute_difference_as_percent_of_the_mean_size": 12.7, "mean_absolute_difference_in_changes_between_members_as_percent_of_their_mean_size": 14.2}, "CCSD(T) against ωB97M-V": {"on_each_member's_sign": {"agree": 3, "disagree": 0}, "on_each_pair's_order": {"agree": 3, "disagree": 0}, "mean_difference": -0.01, "mean_absolute_difference_as_percent_of_the_mean_size": 8.3, "mean_absolute_difference_in_changes_between_members_as_percent_of_their_mean_size": 9.1}}}, {"quantity": "the threshold at 0 K of dissociative ionisation, in eV", "methods_and_checks": ["A threshold is the least energy that an electron has to bring for the parts at rest, with no barrier or resonance calculated, and a negative one means that the step gives out energy. Single points in PySCF, in a triple-zeta basis with diffuse functions (quadruple zeta for CCSD(T)), on ωB97X-D3(BJ) structures, with a shared spin–orbit shift and, unless the value is vertical, zero-point energy. A member may never have been made. Each ion has the lowest form that any start reached. Other isomers weren't searched for, and may lie lower. The check that follows covers only the members that are marked as within it. On 16 measured thresholds of dissociative ionisation (of halomethanes, three hydrides and three carbonyls), ωB97M-V is off by a mean of 0.25 eV (2.1%), which passes the limit of 3% that was set beforehand, as do its trends."], "members": [{"member": "e⁻ + SiFBr → SiF⁺ + Br + 2 e⁻", "ωB97M-V": 11.09, "PBE0-D3(BJ)": 11.44, "r²SCAN-D4": 11.54, "B2GP-PLYP-D3(BJ)": 11.2, "CCSD(T)": 11.23}, {"member": "e⁻ + SiFBrI → SiFI⁺ + Br + 2 e⁻", "ωB97M-V": 11.43, "PBE0-D3(BJ)": 11.66, "r²SCAN-D4": 11.69, "B2GP-PLYP-D3(BJ)": 11.51, "CCSD(T)": 11.51}, {"member": "e⁻ + SiFBrI2 → SiFI2⁺ + Br + 2 e⁻", "ωB97M-V": 11.3, "PBE0-D3(BJ)": 11.37, "r²SCAN-D4": 11.37, "B2GP-PLYP-D3(BJ)": 11.25, "CCSD(T)": 11.29}], "agreement": {"margin": 0.05, "all methods": {"on_each_member's_sign": {"agree": 3, "disagree": 0}, "on_each_pair's_order": {"agree": 2, "disagree": 1}}, "PBE0-D3(BJ) against ωB97M-V": {"on_each_member's_sign": {"agree": 3, "disagree": 0}, "on_each_pair's_order": {"agree": 2, "disagree": 1}, "mean_difference": 0.217, "mean_absolute_difference_as_percent_of_the_mean_size": 1.9, "mean_absolute_difference_in_changes_between_members_as_percent_of_their_mean_size": 82.4}, "r²SCAN-D4 against ωB97M-V": {"on_each_member's_sign": {"agree": 3, "disagree": 0}, "on_each_pair's_order": {"agree": 2, "disagree": 1}, "mean_difference": 0.26, "mean_absolute_difference_as_percent_of_the_mean_size": 2.3, "mean_absolute_difference_in_changes_between_members_as_percent_of_their_mean_size": 111.8}, "B2GP-PLYP-D3(BJ) against ωB97M-V": {"on_each_member's_sign": {"agree": 3, "disagree": 0}, "on_each_pair's_order": {"agree": 2, "disagree": 0, "too_close_to_tell": 1}, "mean_difference": 0.0467, "mean_absolute_difference_as_percent_of_the_mean_size": 0.7, "mean_absolute_difference_in_changes_between_members_as_percent_of_their_mean_size": 47.1}, "CCSD(T) against ωB97M-V": {"on_each_member's_sign": {"agree": 3, "disagree": 0}, "on_each_pair's_order": {"agree": 3, "disagree": 0}, "mean_difference": 0.07, "mean_absolute_difference_as_percent_of_the_mean_size": 0.7, "mean_absolute_difference_in_changes_between_members_as_percent_of_their_mean_size": 44.1}}}, {"quantity": "the threshold at 0 K of dissociative attachment, with the electron on what remains, in eV", "methods_and_checks": ["A threshold is the least energy that an electron has to bring for the parts at rest, with no barrier or resonance calculated, and a negative one means that the step gives out energy. Single points in PySCF, in a triple-zeta basis with diffuse functions (quadruple zeta for CCSD(T)), on ωB97X-D3(BJ) structures, with a shared spin–orbit shift and, unless the value is vertical, zero-point energy. A member may never have been made. Each ion has the lowest form that any start reached. Other isomers weren't searched for, and may lie lower. Thresholds of attachment aren't checked against measurements."], "members": [{"member": "e⁻ + SiFBr → SiF⁻ + Br", "ωB97M-V": 3.19, "PBE0-D3(BJ)": 2.96, "r²SCAN-D4": 2.95, "B2GP-PLYP-D3(BJ)": 3.1, "CCSD(T)": 3.04}, {"member": "e⁻ + SiFBrI → SiFI⁻ + Br", "ωB97M-V": 0.88, "PBE0-D3(BJ)": 1.06, "r²SCAN-D4": 1.16, "B2GP-PLYP-D3(BJ)": 1.04, "CCSD(T)": 0.93}, {"member": "e⁻ + SiFBrI2 → SiFI2⁻ + Br", "ωB97M-V": 0.55, "PBE0-D3(BJ)": 0.73, "r²SCAN-D4": 0.79, "B2GP-PLYP-D3(BJ)": 0.72, "CCSD(T)": 0.67}], "agreement": {"margin": 0.05, "all methods": {"on_each_member's_sign": {"agree": 3, "disagree": 0}, "on_each_pair's_order": {"agree": 3, "disagree": 0}}, "PBE0-D3(BJ) against ωB97M-V": {"on_each_member's_sign": {"agree": 3, "disagree": 0}, "on_each_pair's_order": {"agree": 3, "disagree": 0}, "mean_difference": 0.0433, "mean_absolute_difference_as_percent_of_the_mean_size": 12.8, "mean_absolute_difference_in_changes_between_members_as_percent_of_their_mean_size": 15.5}, "r²SCAN-D4 against ωB97M-V": {"on_each_member's_sign": {"agree": 3, "disagree": 0}, "on_each_pair's_order": {"agree": 3, "disagree": 0}, "mean_difference": 0.0933, "mean_absolute_difference_as_percent_of_the_mean_size": 16.5, "mean_absolute_difference_in_changes_between_members_as_percent_of_their_mean_size": 19.7}, "B2GP-PLYP-D3(BJ) against ωB97M-V": {"on_each_member's_sign": {"agree": 3, "disagree": 0}, "on_each_pair's_order": {"agree": 3, "disagree": 0}, "mean_difference": 0.08, "mean_absolute_difference_as_percent_of_the_mean_size": 9.1, "mean_absolute_difference_in_changes_between_members_as_percent_of_their_mean_size": 9.8}, "CCSD(T) against ωB97M-V": {"on_each_member's_sign": {"agree": 3, "disagree": 0}, "on_each_pair's_order": {"agree": 3, "disagree": 0}, "mean_difference": 0.00667, "mean_absolute_difference_as_percent_of_the_mean_size": 6.9, "mean_absolute_difference_in_changes_between_members_as_percent_of_their_mean_size": 10.2}}}]}